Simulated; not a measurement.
{"material": "A free film of monoclinic (P2₁/c) HfO2 with (111) faces, 6 layers of cations thick, at its crystal's own lattice, bare, doped with 1 × (1 La for Hf and 1 interstitial H) in the cell", "series": ["A free film of HfO2, 6 layers of cations thick, with 4 in each, at its crystal's own lattice, doped with 1 × (1 La for Hf and 1 interstitial H) in the cell. What changes is the phase and its face.", "A free film of monoclinic (P2₁/c) HfO2 with (111) faces, 6 layers of cations thick, at its crystal's own lattice, bare, doped with 1 × (a dopant's neutral group) in the cell. What changes is the dopant.", "A free film of a compound in the phase monoclinic (P2₁/c) with (111) faces, 6 layers of cations thick, at its crystal's own lattice, bare, doped with 1 × (1 La for the host's cation and 1 interstitial H) in the cell. What changes is the compound."], "method": "Plane-wave PAW DFT in VASP 6.6.1, with static nuclei and a 600 eV cutoff, on a neutral periodic film of Hf23LaO48H with 14 Å of vacuum and a dipole correction. It was cut from the crystal's r²SCAN+rVV10 structure (indexed on a cell of 5.087, 5.183 and 5.249 Å at 90.0°, 99.3° and 90.0°), with a face of 7.262 × 7.377 Å at 114.9°. Energies are on a 1×2 k-mesh that is shifted off Γ. Levels are on a 2×2 one with Γ, which can miss a band's edge, and so are HSE06's energies, as differences from r²SCAN+rVV10's. One-shot HSE06 is HSE06's energy and levels on r²SCAN+rVV10's orbitals, without self-consistency. There is no vibrational energy, substrate or electrode. The cell has 24 cation sites, 4 in each layer, so the dopants aren't dilute. At each depth the learned potential PET-MAD, with an electrostatic term of ours, searched their sites and surroundings, from the undoped film's r²SCAN+rVV10 structure. The dopants stay in the named layers of cations, or for an anion beside them, and anything that only balances their charge may lie about a layer further. The middle is only 2 layers under a face's, so it isn't the bulk. It is both central layers, which dopants may share, so the sign of the vacuum's step there can depend on which the search took. r²SCAN+rVV10 relaxed the lowest few, with every atom free and steps from PET-MAD, and the other functionals' values are single points on the lowest that keeps the phase, or failing that the lowest. For the solution energy the undoped film takes up 1 cation of hexagonal La2O3 and 0.5 H2O and gives off 1 cation of monoclinic HfO2, with molecules as free ones at 0 K. By our own mark, a doped film keeps its phase if the bonds of the half of its cations that lie furthest from the dopants are, as vectors, within 0.16 Å of the undoped film's on average.", "known_errors": ["r²SCAN+rVV10's segregation energies, against 4 estimated from annealed surfaces (Y in ZrO2 and Al2O3, Ca in MgO and Mg in Al2O3): 143% off on average (our mark is 50%), and 3 are too large in size; 4 of 4 have the right sign. This missed our marks. Their trends across dopants, and the solution energies, are unchecked.", "The crystals' ionisation energies in HSE06, one-shot or self-consistent, against 9 from photoemission on oxides and GaN: 7% off on average (our mark is 10%), and 3 are too large in size; the changes between them are 71% off (mark 50%), and 24 of 27 go the right way. This missed our marks.", "A search with twice the effort, from another seed, found a lower form, by over 0.05 eV a cell, in 3 of 35 of the dopants' depths that keep their phase. The largest gain was 1.05 eV a cell, or 70% of their mean solution energy.", "In PBEsol, Quantum ESPRESSO's energies for each area differ from VASP's by 1.1% on average, in 82 of our bare films.", "On average over the 348 of our bare HfO2 films that had both, one-shot HSE06 differs from self-consistent HSE06 by 0.3% in the energy for each area, +0.05 eV (+0.6%) in the ionisation energy and +0.13 eV (+2.5%) in the gap.", "Another code, our DFT code, with its own PAW files, puts the polar, antipolar and tetragonal crystals' r²SCAN+rVV10 energies over the monoclinic's within 2.1 meV per cation of VASP's, and within 3.5%.", "A dopant's own empty level may be further off. One-shot gaps are wider than self-consistent ones by 10% in TiO2, 32% in CeO2, and within 5% of them in our other compounds that had both.", "A doped film often has several nearly tied forms, and which is lowest can change the vacuum's step by 1 eV, or as much as its whole size."], "thickness_at_the_crystal's_density_nm": 1.69, "segregation_energy_eV_per_La": {"about": "The film's energy with the dopants there, over that with them in its middle.", "in the top layer": {"r²SCAN+rVV10": -2.933, "r²SCAN": -2.929, "PBEsol": -2.622, "LDA": -2.677, "one-shot HSE06": -2.94, "methods_agree_on_the_sign": "yes"}, "in the second layer": {"r²SCAN+rVV10": -1.037, "r²SCAN": -1.091, "PBEsol": -0.913, "LDA": -0.905, "one-shot HSE06": -1.135, "methods_agree_on_the_sign": "yes"}}, "about_the_edges": "Against the vacuum beside each face. The film's own edges are its last filled and first empty levels, wherever in the film they lie.", "the_undoped_film's_own_edges_eV": {"r²SCAN+rVV10": {"top": {"ionisation_energy": 7.18, "electron_affinity": 2.7}, "bottom": {"ionisation_energy": 7.18, "electron_affinity": 2.7}, "gap": 4.48}, "one-shot HSE06": {"top": {"ionisation_energy": 7.93, "electron_affinity": 2.24}, "bottom": {"ionisation_energy": 7.93, "electron_affinity": 2.24}, "gap": 5.69}}, "about_the_sites": "Coordinations are Hoppe's effective ones, with their weighted bond lengths, and charges are Bader's.", "with_the_dopants": {"in the top layer": {"search": "PET-MAD relaxed 626 starts, of which 0 left the phase, and r²SCAN+rVV10 relaxed 3. Of PET-MAD's starts, 3 came from the forms that like dopants or hosts take. The others ended +0.01 and +0.08 eV from this one.", "r²SCAN+rVV10_change_in_the_bonds_far_from_them_A": 0.01, "that_change_in_each_layer_from_the_top_A": [0.28, 0.1, 0.05, 0.02, 0.01, 0.01], "solution_energy_eV_per_La": {"r²SCAN+rVV10": -2.005, "r²SCAN": -1.907, "PBEsol": -1.769, "LDA": -2.058, "one-shot HSE06": -1.861, "methods_agree_on_the_sign": "yes"}, "change_from_the_undoped_film_in_the_top's_vacuum_over_the_bottom's_eV": {"r²SCAN+rVV10": -0.99, "r²SCAN": -0.99, "PBEsol": -0.96, "LDA": -0.99}, "the_film's_own_edges_eV": {"r²SCAN+rVV10": {"top": {"ionisation_energy": 6.19, "electron_affinity": 1.66}, "bottom": {"ionisation_energy": 7.18, "electron_affinity": 2.65}, "gap": 4.53}, "one-shot HSE06": {"top": {"ionisation_energy": 6.94, "electron_affinity": 1.2}, "bottom": {"ionisation_energy": 7.93, "electron_affinity": 2.18}, "gap": 5.74}}, "r²SCAN+rVV10_sites": [{"what": "La", "depth_under_the_top_layer_A": -0.33, "coordination": 5.7, "bond_A": 2.422, "bader_charge_e": 2.18}, {"what": "H", "depth_under_the_top_layer_A": -2.27, "distances_to_those_before_A": [3.15]}]}, "in the second layer": {"search": "PET-MAD relaxed 666 starts, of which 0 left the phase, and r²SCAN+rVV10 relaxed 4. Of PET-MAD's starts, 3 came from the forms that like dopants or hosts take. The others ended +0.06, +0.06 and +0.22 eV from this one.", "r²SCAN+rVV10_change_in_the_bonds_far_from_them_A": 0.01, "that_change_in_each_layer_from_the_top_A": [1.0, 0.4, 0.08, 0.02, 0.0, 0.0], "solution_energy_eV_per_La": {"r²SCAN+rVV10": -0.11, "r²SCAN": -0.069, "PBEsol": -0.06, "LDA": -0.286, "one-shot HSE06": -0.056, "methods_agree_on_the_sign": "yes"}, "change_from_the_undoped_film_in_the_top's_vacuum_over_the_bottom's_eV": {"r²SCAN+rVV10": -0.29, "r²SCAN": -0.29, "PBEsol": -0.27, "LDA": -0.26}, "the_film's_own_edges_eV": {"r²SCAN+rVV10": {"top": {"ionisation_energy": 6.54, "electron_affinity": 2.36}, "bottom": {"ionisation_energy": 6.83, "electron_affinity": 2.65}, "gap": 4.18}, "one-shot HSE06": {"top": {"ionisation_energy": 7.3, "electron_affinity": 1.88}, "bottom": {"ionisation_energy": 7.59, "electron_affinity": 2.16}, "gap": 5.42}}, "r²SCAN+rVV10_sites": [{"what": "La", "depth_under_the_top_layer_A": 2.7, "coordination": 7.4, "bond_A": 2.503, "bader_charge_e": 2.2}, {"what": "H", "depth_under_the_top_layer_A": 1.47, "distances_to_those_before_A": [3.26]}]}, "in the middle": {"search": "PET-MAD relaxed 765 starts, of which 0 left the phase, and r²SCAN+rVV10 relaxed 3. Of PET-MAD's starts, 3 came from the forms that like dopants or hosts take. The others ended +0.01 and +0.10 eV from this one.", "r²SCAN+rVV10_change_in_the_bonds_far_from_them_A": 0.03, "that_change_in_each_layer_from_the_top_A": [0.01, 0.04, 0.15, 0.21, 0.08, 0.03], "solution_energy_eV_per_La": {"r²SCAN+rVV10": 0.927, "r²SCAN": 1.022, "PBEsol": 0.853, "LDA": 0.619, "one-shot HSE06": 1.079, "methods_agree_on_the_sign": "yes"}, "change_from_the_undoped_film_in_the_top's_vacuum_over_the_bottom's_eV": {"r²SCAN+rVV10": -0.05, "r²SCAN": -0.05, "PBEsol": -0.04, "LDA": -0.04}, "the_film's_own_edges_eV": {"r²SCAN+rVV10": {"top": {"ionisation_energy": 7.11, "electron_affinity": 2.64}, "bottom": {"ionisation_energy": 7.17, "electron_affinity": 2.69}, "gap": 4.48}, "one-shot HSE06": {"top": {"ionisation_energy": 7.86, "electron_affinity": 2.16}, "bottom": {"ionisation_energy": 7.92, "electron_affinity": 2.21}, "gap": 5.7}}, "r²SCAN+rVV10_sites": [{"what": "La", "depth_under_the_top_layer_A": 8.44, "coordination": 6.6, "bond_A": 2.364, "bader_charge_e": 2.15}, {"what": "H", "depth_under_the_top_layer_A": 7.52, "distances_to_those_before_A": [3.93]}]}}, "r²SCAN+rVV10_structure_with_the_dopants_in_the_top_layer": {"cell_A": [[7.262, 0.0, 0.0], [-3.105, 6.691, 0.0], [0.0, 0.0, 31.5]], "fractional_positions": {"H": "0.8968 0.6522 0.7775", "O": "0.9801 0.6606 0.7532; 0.2168 0.2800 0.7393; 0.6231 0.6986 0.7306; 0.5804 0.1710 0.7233; 0.2121 0.8626 0.6864; 0.8231 0.0142 0.6860; 0.7740 0.5214 0.6746; 0.3605 0.5820 0.6733; 0.3508 0.2450 0.6516; 0.9858 0.3450 0.6406; 0.5311 0.9677 0.6368; 0.9441 0.8430 0.6301; 0.1757 0.6736 0.5984; 0.5793 0.5317 0.5945; 0.1280 0.1661 0.5855; 0.7593 0.2627 0.5780; 0.7049 0.9070 0.5613; 0.3497 0.0060 0.5553; 0.8966 0.6493 0.5473; 0.2994 0.4999 0.5422; 0.5359 0.3319 0.5090; 0.9386 0.1799 0.5034; 0.4840 0.8224 0.4958; 0.1401 0.9289 0.4881; 0.0565 0.5618 0.4733; 0.7132 0.6672 0.4657; 0.2614 0.3175 0.4581; 0.6607 0.1587 0.4524; 0.9017 0.9922 0.4199; 0.3007 0.8345 0.4145; 0.8477 0.4816 0.4057; 0.5035 0.5886 0.3982; 0.4213 0.2246 0.3839; 0.0778 0.3281 0.3758; 0.6237 0.9723 0.3695; 0.0245 0.8170 0.3633; 0.2605 0.6538 0.3300; 0.6634 0.5033 0.3241; 0.2119 0.1410 0.3169; 0.8561 0.2409 0.3106; 0.8021 0.8835 0.2944; 0.4448 0.9877 0.2898; 0.9806 0.6109 0.2750; 0.3786 0.4769 0.2734; 0.6073 0.3052 0.2391; 0.0320 0.1796 0.2331; 0.5841 0.8013 0.2308; 0.2298 0.9043 0.2225", "La": "0.9642 0.3498 0.7159", "Hf": "0.4681 0.3885 0.7077; 0.9133 0.7945 0.6999; 0.5023 0.8837 0.6989; 0.2597 0.9812 0.6201; 0.8266 0.0589 0.6161; 0.2891 0.4567 0.6140; 0.8539 0.5273 0.6095; 0.6200 0.6429 0.5308; 0.1846 0.7153 0.5278; 0.6494 0.1142 0.5225; 0.2148 0.1889 0.5204; 0.9835 0.3032 0.4408; 0.5479 0.3767 0.4383; 0.0131 0.7732 0.4336; 0.5785 0.8465 0.4312; 0.3475 0.9635 0.3529; 0.9094 0.0329 0.3493; 0.3722 0.4346 0.3439; 0.9416 0.5073 0.3402; 0.6972 0.6083 0.2629; 0.2920 0.7218 0.2603; 0.7542 0.0955 0.2546; 0.2907 0.1575 0.2525"}}, "run_times": ["a crystal's r²SCAN+rVV10 relaxation in VASP, with steps from PET-MAD (12 atoms): 473 s on 16 vCPUs (AMD EPYC).", "a search of the faces with the learned potential PET-MAD, 2 runs (72 atoms): 221 to 235 s each on 16 vCPUs (Intel Xeon).", "a film's r²SCAN+rVV10 relaxation in VASP, with steps from PET-MAD, 12 runs (72 to 73 atoms): 1,366 to 2,202 s each on 16 vCPUs (AMD EPYC, Intel Xeon).", "a search of the dopants' sites with the learned potential PET-MAD, 12 runs (73 atoms): 250 to 629 s each on 32 vCPUs (AMD EPYC, Intel Xeon).", "a search of the dopants' sites with the learned potential PET-MAD, 3 runs (73 atoms): 83 to 126 s each on 8 vCPUs (AMD EPYC).", "a film's single points in VASP, in r²SCAN+rVV10, r²SCAN, PBEsol and the LDA, with Bader's charges by critic2, 4 runs (72 to 73 atoms): 1,295 to 2,409 s each on 16 vCPUs (AMD EPYC, Intel Xeon).", "a film's one-shot HSE06 single point in VASP, after one in r²SCAN+rVV10, 4 runs (72 to 73 atoms): 1,487 to 2,015 s each on 32 vCPUs (AMD EPYC).", "a crystal's single points in VASP, in r²SCAN+rVV10, r²SCAN, PBEsol and the LDA, with Bader's charges by critic2, 2 runs (5 to 12 atoms): 186 to 330 s each on 8 vCPUs (AMD EPYC).", "a crystal's one-shot HSE06 single point in VASP, after one in r²SCAN+rVV10, 3 runs (5 to 12 atoms): 135 to 345 s each on 8 vCPUs (AMD EPYC).", "a crystal's r²SCAN+rVV10 relaxation in VASP, with steps from PET-MAD (5 atoms): 461 s on 8 vCPUs (AMD EPYC).", "a crystal's single points in VASP, in r²SCAN+rVV10, r²SCAN, PBEsol and the LDA, with Bader's charges by critic2 (12 atoms): 176 s on 16 vCPUs (AMD EPYC).", "a molecule's r²SCAN+rVV10 relaxation in VASP, and its single points in the other functionals (3 atoms): 457 s on 16 vCPUs (AMD EPYC)."]}